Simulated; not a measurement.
{"material": "amorphous Al₅₀Y₃₈Zr₁₂ oxide", "nominal_atomic_percent": {"Al": 19.53, "O": 60.94, "Y": 14.84, "Zr": 4.69}, "how_its_cells_were_made": "The learned potential PET-MAD-S 1.6 cooled 6 melts of about 99 atoms (starting temperature 3500 to 4100 K) at 77 to 90 K/ps, with its pressure corrected to DFT's, to 45% of their starting temperature, and then to 300 K in a few ps. VASP, in r²SCAN+rVV10 without spin, then relaxed each glass's atoms and volume at 0 K. Springs kept the hot anions from pairing. So fast a quench leaves more disorder than a real glass has, and the composition may really crystallise or unmix.", "cell": "Number 1 of 6. One cell's values scatter about the glass's.", "atoms_in_the_cell": {"Al": 19, "O": 61, "Y": 15, "Zr": 5}, "structure": {"method": "A learned potential's quench, last relaxed in r²SCAN+rVV10 by our DFT code.", "cubic_cell_side_angstrom": 10.741, "positions_angstrom": {"Al": [[5.28, 8.09, 5.46], [5.01, 10.43, 7.42], [3.54, 4.21, 10.1], [6.38, 3.95, 10.69], [8.94, 2.44, 1.23], [6.69, 6.27, 7.73], [5.12, 6.83, 9.9], [7.41, 1.44, 9.44], [2.46, 9.41, 5.79], [10.62, 4.96, 1.35], [8.11, 9.29, 8.8], [0.38, 6.5, 9.32], [4.51, 3.08, 2.56], [2.14, 1.0, 4.41], [7.35, 3.57, 6.93], [10.27, 0.33, 8.74], [9.85, 5.37, 7.24], [2.29, 6.82, 0.42], [7.3, 2.59, 3.89]], "O": [[4.93, 6.56, 8.2], [3.93, 0.48, 8.6], [8.92, 8.89, 2.64], [3.87, 5.83, 0.01], [0.93, 10.42, 5.3], [3.05, 0.05, 0.64], [6.2, 7.28, 0.61], [1.92, 7.73, 5.27], [0.61, 1.84, 3.79], [0.88, 10.25, 2.45], [5.71, 4.15, 6.96], [7.66, 7.53, 8.59], [0.64, 0.07, 10.07], [2.09, 7.12, 9.32], [7.06, 6.23, 3.48], [9.14, 1.35, 5.69], [3.24, 10.24, 4.38], [8.8, 9.52, 5.32], [9.37, 6.96, 5.02], [3.14, 1.77, 3.07], [9.01, 5.6, 1.18], [8.72, 0.34, 9.55], [8.42, 3.2, 2.71], [1.81, 9.13, 7.45], [2.6, 4.17, 8.6], [1.56, 8.46, 0.6], [6.31, 9.29, 4.74], [7.38, 0.84, 3.97], [5.1, 9.43, 2.21], [6.74, 9.98, 7.8], [6.68, 5.44, 9.77], [2.44, 1.96, 5.88], [10.27, 4.91, 8.93], [4.51, 8.57, 10.06], [7.72, 2.75, 10.65], [9.64, 9.61, 7.91], [10.52, 3.22, 0.82], [1.06, 5.54, 0.19], [3.28, 5.01, 5.96], [9.99, 7.57, 10.14], [4.45, 7.03, 4.34], [6.12, 0.46, 10.2], [10.38, 4.42, 5.88], [5.18, 1.66, 1.6], [2.88, 6.98, 2.13], [5.0, 3.26, 9.72], [4.21, 8.98, 6.59], [5.6, 4.24, 1.47], [6.43, 6.9, 6.08], [5.57, 2.82, 3.97], [2.68, 2.88, 0.21], [8.1, 5.12, 7.4], [7.43, 2.05, 7.79], [0.23, 6.73, 7.49], [0.38, 5.14, 3.0], [5.45, 0.8, 6.1], [9.57, 0.87, 1.57], [7.65, 3.72, 5.19], [7.92, 8.99, 10.65], [3.86, 4.62, 3.23], [0.07, 1.86, 8.11]], "Y": [[10.59, 8.53, 6.24], [5.47, 5.05, 4.98], [2.25, 5.85, 4.05], [5.18, 0.44, 3.73], [3.82, 3.06, 7.07], [1.28, 1.52, 1.65], [5.05, 6.27, 2.24], [9.13, 5.04, 4.01], [0.76, 3.3, 9.53], [2.76, 9.2, 2.31], [0.24, 2.36, 5.98], [2.39, 9.52, 9.5], [10.19, 9.47, 0.8], [9.8, 0.15, 3.75], [2.83, 6.77, 7.28]], "Zr": [[8.15, 6.81, 10.57], [7.93, 8.03, 4.12], [5.95, 9.39, 0.46], [7.54, 0.24, 6.05], [4.27, 1.38, 10.59]]}}, "density": {"method": "The volume that VASP's r²SCAN+rVV10 gave after the learned potential's quench.", "known_error": "It was 4% from the measured density (root mean square) in 45 oxide glasses and dense films.", "g_per_cm3": 4.39}, "thermal_conductivity": {"method": "Calculated by the harmonic theory of Allen and Feldman, in r²SCAN+rVV10 without spin, by our plane-wave PAW DFT code. That relaxed the cell's atoms again at its volume, to 0.003 eV/Å, and found its force constants by perturbation theory, at 500 eV and Γ. They were interpolated to 4×4×4 wavevectors, with the long-ranged forces of the Born charges. A mode's diffusivity sums its couplings to the others by the heat flux, and we gave that sum's delta function a Gaussian's standard deviation of 1.2 meV, which is four spacings of the lower half of the modes. The modes have Bose–Einstein statistics, and the structure is frozen at every temperature. Anharmonicity, the long free paths of sound waves, any electrons' heat and a film's interfaces are left out.", "known_error": "It usually reads low, and it failed its check on films. For about 55 bulk oxide glasses at room temperature, it gave a median 0.8 of the measured value, and 0.65 to 1.1 for eight in ten. About a quarter of those were measured as diffusivities, which we multiplied by our own heat capacities. For 19 oxide and nitride films the median was 0.8 too, but that range was 0.5 to 1.6, and it predicted the changes between one laboratory's films no better than assuming none. In–Zn and In–Ga–Zn oxides read 0.45 to 0.75, and no oxide of Hf or Zr could be checked. Other temperatures are nearly unchecked, and the cold values can be much lower still, as Si₃N₄'s was at 100 K.", "at_300_k_w_per_m_k": 0.999, "along_x_y_and_z_at_300_k_w_per_m_k": [0.99, 0.978, 1.03], "by_temperature_w_per_m_k": {"100 K": 0.458, "150 K": 0.663, "200 K": 0.812, "250 K": 0.92, "300 K": 0.999, "400 K": 1.1, "500 K": 1.15, "600 K": 1.19}}, "dielectric_response": {"method": "Perturbation theory in r²SCAN+rVV10 by our DFT code, on a shifted 2×2×2 mesh, with the ions' part from the harmonic modes at Γ. One soft mode can dominate that part in a cell.", "known_error": "These weren't themselves checked against measurements. In 356 oxide cells both constants were a median 2% above those of a method in VASP, whose static constant erred by about 25% against measured oxides. That one was 1.6 to 1.8 times too high for five of nine films with much La or Zr, and only 0.4 to 0.6 of the four highest measured constants, those of Nb₂O₅, SrTa₂O₆, LaLuO₃ and a bismuth borate.", "electronic_dielectric_constant": 3.52, "static_dielectric_constant": 13.2, "mean_born_charges_e": {"Al": 2.8, "O": -2.15, "Y": 3.69, "Zr": 4.47}}, "run_times": ["r²SCAN+rVV10 relaxation, perturbation theory with a field and Allen–Feldman sums in our DFT code (100 atoms): 416 s on 16 vCPUs (AMD EPYC)."]}